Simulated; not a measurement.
{"formula": "C6H8Br2HgN2", "space_group": "P-1", "property": "Bader charges", "method": {"name": "r²SCAN+rVV10, with Bader's analysis of the density", "program": "our DFT code", "known_error": "In our tests on over 100 crystals, our DFT code's and VASP's mean charges of an element differed by 0.01 e in the median, and by about 0.3 e at most, in perchlorates, where our DFT code's match a calculation with all the electrons."}, "notes": ["Sites are numbered by element in the order of the structure's list, and are given only where an element's atoms differ by 0.05 e or more.", "A Bader charge is not an oxidation state: in a salt it's usually smaller, and in an alloy it also counts how the atoms share the space.", "Our own script averages the atoms' charges, and gives any maximum of the density on a bond between two like atoms of a non-metal or metalloid to those atoms.", "The values leave out spin–orbit coupling.", "The remaining notes are on the crystal's structure and ground state.", "The gap in r²SCAN+rVV10 is typically 20 to 30% too narrow, by our tests."], "values": {"mean_charges_e": {"N": -1.29, "H": 0.06, "Hg": 0.77, "C": 0.36, "Br": -0.42}, "charges_of_unlike_sites_e": {"H1": 0.06, "H2": 0.08, "H3": 0.04, "H4": 0.01, "H5": 0.08, "H6": 0.06, "H7": 0.05, "H8": 0.11, "C1": 0.57, "C2": 0.53, "C3": -0.03, "C4": 0.58, "C5": 0.54, "C6": -0.04}, "mean_basin_volumes_Å3": {"N": 15.3, "H": 6.5, "Hg": 22.3, "C": 9.4, "Br": 35.9}}, "structure": {"cell": {"a": 3.972, "b": 10.283, "c": 12.102, "alpha": 105.68, "beta": 94.95, "gamma": 98.64}, "sites": [["N", "2i", 0.1575, 0.3613, 0.0723], ["N", "2i", 0.2257, 0.2475, 0.2533], ["H", "2i", 0.0879, 0.8428, 0.1211], ["H", "2i", 0.1217, 0.9212, 0.8483], ["H", "2i", 0.2632, 0.3889, 0.7432], ["H", "2i", 0.3394, 0.9449, 0.0507], ["H", "2i", 0.3304, 0.4291, 0.8978], ["H", "2i", 0.4462, 0.7868, 0.0617], ["H", "2i", 0.3613, 0.6405, 0.1856], ["H", "2i", 0.4329, 0.5749, 0.6584], ["Hg", "2i", 0.2606, 0.1517, 0.423], ["C", "2i", 0.0135, 0.7642, 0.9365], ["C", "2i", 0.0189, 0.1793, 0.1556], ["C", "2i", 0.2345, 0.8398, 0.0483], ["C", "2i", 0.3623, 0.4306, 0.1706], ["C", "2i", 0.3982, 0.3717, 0.2616], ["C", "2i", 0.4535, 0.429, 0.8203], ["Br", "2i", 0.2342, 0.0486, 0.6632], ["Br", "2i", 0.2232, 0.6702, 0.4666]], "relaxed_in": "r²SCAN+rVV10", "starting_structure": "a measured one from the Crystallography Open Database"}, "ground_state": {"method": "r²SCAN+rVV10", "program": "our DFT code", "energy_above_hull_meV_per_atom": 235, "magnetic_order": "none"}, "run_times": {"this_property": ["Our DFT code, r²SCAN+rVV10 single point with Bader charges (38 atoms, 108 k-points): 28 s on 16 vCPUs (AMD EPYC)."]}}